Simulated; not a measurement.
{"formula": "Rb2AgCl2F2", "space_group": "I4/mmm", "property": "orbital make-up of the electronic states", "method": {"name": "r²SCAN, with Löwdin's projections of the states", "program": "our DFT code", "known_error": "In our tests on 61 crystals, our DFT code and VASP agreed within 0.05 eV on a centre and 1 point on a share nine times in ten, but another choice of orbitals often changes a share by 10 to 60% of itself, and typically moves a centre by 0.1 eV, or by 0.3 for an early metal's d and 0.7 for a metal's p."}, "notes": ["Our DFT code projects the states on free atoms' orbitals, made orthogonal by Löwdin's method, and our own script averages over energy, so counts and shares are approximate.", "A shell's centre is the mean energy of the middle 80% of its filled states, over all its element's atoms, and its marks are the means around their 10% and 90% points. Its count includes its share of the bonds, so a formally empty shell has one too.", "What a shell has below the lowest energy that is counted, as in the 2s bands of N, O and F, is left out, so its count can be short.", "Energies are from the Fermi level, and states are counted down to −12 eV, or −17 for Rb 4p. A shell may have gaps between its marks, so its centre is a mean and needn't be a level. Weight in a distant band can pull a mark far out, and the centre too.", "Densities of states are of both spins, and are converged to about 5%, except beside narrow peaks and in dips. Those at the Fermi level are averaged over about 0.1 eV, so beside a steep edge they take in its tail.", "The empty d shell of Rb isn't projected on, though those of Ca, Sr and Ba are. So the other atoms' figures take in part of that weight, and can read up to about a fifth higher than they would beside one of those three.", "The rest of the states lies in shells that aren't named, such as most elements' outer s, or in no orbital, as between the atoms. Most metals' empty p shells aren't projected on, so their neighbours' counts and shares take in part of that weight.", "These states are calculated without spin–orbit coupling, which would split Rb 4p.", "The remaining notes are on the crystal's structure and ground state.", "Without a U, r²SCAN can turn an insulating oxide or halide with moments into a metal.", "r²SCAN can give a metal moments that are too large, or that the real one lacks, and can choose the wrong order."], "caution": "The crystal's structure or ground state is in some doubt; see the notes after the results.", "values": {"filled_shells": {"Rb 4p": {"electrons_per_atom": 6.0, "centre_eV": -9.05, "lower_mark_eV": -9.2, "upper_mark_eV": -8.9}, "Ag 4d": {"electrons_per_atom": 9.4, "centre_eV": -2.94, "lower_mark_eV": -4.6, "upper_mark_eV": -1.0}, "Cl 3p": {"electrons_per_atom": 5.6, "centre_eV": -1.91, "lower_mark_eV": -3.7, "upper_mark_eV": -1.2}, "F 2p": {"electrons_per_atom": 5.7, "centre_eV": -3.05, "lower_mark_eV": -4.6, "upper_mark_eV": -1.7}}, "states_at_the_fermi_level_per_eV_per_atom": 0.12, "mean_states_per_eV_per_atom_in_ranges_from_the_fermi_level": {"−1.5 to 0 eV": 0.56, "−0.3 to 0 eV": 0.33, "0 to 0.3 eV": 0.13, "0 to 1.5 eV": 0.095}, "shares_at_the_fermi_level_percent": {"Ag 4d": 48, "F 2p": 25, "Cl 3p": 23, "the rest": 4}, "states_at_the_fermi_level_per_eV_per_atom_of_its_element": {"Ag 4d": 0.42, "Cl 3p": 0.1, "F 2p": 0.11}}, "structure": {"cell": {"a": 4.596, "c": 15.484}, "sites": [["Rb", "4e", 0, 0, 0.3783], ["Ag", "2a", 0, 0, 0], ["Cl", "4e", 0, 0, 0.16], ["F", "4c", 0, 0.5, 0]], "relaxed_in": "r²SCAN", "starting_structure": "a calculated one from the Alexandria database"}, "ground_state": {"method": "r²SCAN", "program": "our DFT code", "energy_above_hull_meV_per_atom": 0, "magnetic_order": "ferromagnetic", "kind_of_order_is_decided_in_this_method": false}, "notes_on_the_results": {"notes": ["Within 1.5 eV of the Fermi level the density of states, per eV and atom and averaged over about 0.1 eV, is highest (1.74) at −1.40 eV. It stays above half of that from −2.28 to −1.18 eV, which reaches beyond those 1.5 eV. Within 1.5 eV of the Fermi level it is lowest (0.000) at the upper end of that range.", "The remaining notes are on the crystal's structure and ground state.", "The magnetic order is undecided, since the lowest states are too close to rank with confidence.", "The Ag ions lie on a symmetry axis and, by a rough count from the net moment, may have their d level partly filled, and no run started from a Jahn–Teller distortion that alternates from ion to ion. So r²SCAN could have missed a gap that needs such a distortion, or an order of the orbitals or charges."]}, "run_times": {"this_property": ["Our DFT code, r²SCAN single point with density of states (7 atoms, 8×8×8 k-mesh, 15×15×15 k-mesh for the density of states, spin-polarised): 70 s on 16 vCPUs (Intel Xeon)."]}}